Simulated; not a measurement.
{"series": "X–H + NH₃ → X–NH₂ + H₂ (X is the site's own atom), at the dangling bond that H123 leaves in a stack of SiO₂ on Si(110), and in stacks of the same bonding, by the channel's share of Ge", "what_changes": "the channel's share of Ge", "about": "These values are gathered from the members' own records, and the series may have further members that aren't given here. A pair of members is compared in the methods that have both. The methods disagree on it if two put it in opposite orders, each by more than any stated margin, and it's otherwise too close to tell if one is within that margin. Signs are counted likewise. A percentage is null where the mean size is within the margin. Agreement between methods doesn't show that they're right.", "quantities": [{"quantity": "the barrier from the start, in eV", "methods_and_checks": ["Plane-wave PAW DFT, with waves that fade out about a cutoff of 510 eV and end at 561, the one k-point (¼, ¼, ¼) and 0.01 eV of Gaussian smearing. A learned potential proposed each route, and r²SCAN and HSE06 each relaxed its ends and its elastic band, unless a member's note says otherwise. The other hybrids are single points on HSE06's path, and the other functionals on r²SCAN's. Each member has its own lowest route, so the partner atoms can differ, as well as what the series changes. A route has a start and an end. Each is this route's own local minimum, with the reactants or the products side by side, and their lowest form can lie well under it. Against 10 measured activation energies of H₂'s reaction with dangling bonds and of the H's loss, with zero-point terms, HSE06 was 0.35 eV off on average (16% of their size). That missed our marks, but beat predicting no change between like cases. The others' mean misses were: HISS 0.36 eV (17%), r²SCAN 0.39 eV (18%). At the Si and Ge of a channel, its barriers counted from H₂ in the gas were on average 0.33 eV too low (21%), and its energies to free an H atom 0.48 eV too high (18%). Some of the measured barriers count from H₂ dissolved in the oxide, which could move that first error by 0.1 eV (6%) either way. Those are all in Si, SiGe, SiC or SiO₂, and no other material's, passivant's or step's energy was checked."], "members": [{"member": "0%: a dangling bond on Si, backed by two O and one Si, with Si", "note": "In HSE06 and r²SCAN the program warned that an end may lie above its minimum, which would make the barrier from it too low. In HSE06 the path passes a well of at least 0.26 eV, so it is more than one step, and only one of its tops was climbed. In HSE06 the path dips at least 0.26 eV under its start on that side of the top, so the barrier from that dip is higher. In r²SCAN the path passes a well of at least 0.27 eV, so it is more than one step, and only one of its tops was climbed. In r²SCAN the path dips at least 0.27 eV under its start on that side of the top, so the barrier from that dip is higher.", "HSE06": 0.85, "HISS": 0.96, "r²SCAN": 0.84, "r²SCAN+rVV10": 0.84, "RPBE": 0.79}, {"member": "25%: a dangling bond on Si, backed by two O and one Si, with Si₀.₇₅Ge₀.₂₅", "note": "In HSE06 and r²SCAN the program warned that an end may lie above its minimum, which would make the barrier from it too low. In HSE06 the path passes a well of at least 0.62 eV, so it is more than one step, and only one of its tops was climbed. In HSE06 the path dips at least 0.42 eV under its start on that side of the top, so the barrier from that dip is higher. In r²SCAN the path passes a well of at least 0.39 eV, so it is more than one step, and only one of its tops was climbed.", "HSE06": 0.78, "HISS": 0.9, "r²SCAN": 0.86, "r²SCAN+rVV10": 0.86, "RPBE": 0.88}], "agreement": {"margin": 0.05, "all methods": {"on_each_member's_sign": {"agree": 2, "disagree": 0}, "on_each_pair's_order": {"agree": 0, "disagree": 1}}, "HISS against HSE06": {"on_each_member's_sign": {"agree": 2, "disagree": 0}, "on_each_pair's_order": {"agree": 1, "disagree": 0}, "mean_difference": 0.115, "mean_absolute_difference_as_percent_of_the_mean_size": 14.1, "mean_absolute_difference_in_changes_between_members_as_percent_of_their_mean_size": 14.3}, "r²SCAN against HSE06": {"on_each_member's_sign": {"agree": 2, "disagree": 0}, "on_each_pair's_order": {"agree": 0, "disagree": 0, "too_close_to_tell": 1}, "mean_difference": 0.035, "mean_absolute_difference_as_percent_of_the_mean_size": 5.5, "mean_absolute_difference_in_changes_between_members_as_percent_of_their_mean_size": 128.6}, "r²SCAN+rVV10 against HSE06": {"on_each_member's_sign": {"agree": 2, "disagree": 0}, "on_each_pair's_order": {"agree": 0, "disagree": 0, "too_close_to_tell": 1}, "mean_difference": 0.035, "mean_absolute_difference_as_percent_of_the_mean_size": 5.5, "mean_absolute_difference_in_changes_between_members_as_percent_of_their_mean_size": 128.6}, "RPBE against HSE06": {"on_each_member's_sign": {"agree": 2, "disagree": 0}, "on_each_pair's_order": {"agree": 0, "disagree": 1}, "mean_difference": 0.02, "mean_absolute_difference_as_percent_of_the_mean_size": 9.8, "mean_absolute_difference_in_changes_between_members_as_percent_of_their_mean_size": 228.6}}}, {"quantity": "the reverse barrier, in eV", "methods_and_checks": ["Plane-wave PAW DFT, with waves that fade out about a cutoff of 510 eV and end at 561, the one k-point (¼, ¼, ¼) and 0.01 eV of Gaussian smearing. A learned potential proposed each route, and r²SCAN and HSE06 each relaxed its ends and its elastic band, unless a member's note says otherwise. The other hybrids are single points on HSE06's path, and the other functionals on r²SCAN's. Each member has its own lowest route, so the partner atoms can differ, as well as what the series changes. A route has a start and an end. Each is this route's own local minimum, with the reactants or the products side by side, and their lowest form can lie well under it. Against 10 measured activation energies of H₂'s reaction with dangling bonds and of the H's loss, with zero-point terms, HSE06 was 0.35 eV off on average (16% of their size). That missed our marks, but beat predicting no change between like cases. The others' mean misses were: HISS 0.36 eV (17%), r²SCAN 0.39 eV (18%). At the Si and Ge of a channel, its barriers counted from H₂ in the gas were on average 0.33 eV too low (21%), and its energies to free an H atom 0.48 eV too high (18%). Some of the measured barriers count from H₂ dissolved in the oxide, which could move that first error by 0.1 eV (6%) either way. Those are all in Si, SiGe, SiC or SiO₂, and no other material's, passivant's or step's energy was checked."], "members": [{"member": "0%: a dangling bond on Si, backed by two O and one Si, with Si", "note": "In HSE06 and r²SCAN the program warned that an end may lie above its minimum, which would make the barrier from it too low. In HSE06 the path passes a well of at least 0.26 eV, so it is more than one step, and only one of its tops was climbed. In HSE06 the path dips at least 0.26 eV under its start on that side of the top, so the barrier from that dip is higher. In r²SCAN the path passes a well of at least 0.27 eV, so it is more than one step, and only one of its tops was climbed. In r²SCAN the path dips at least 0.27 eV under its start on that side of the top, so the barrier from that dip is higher.", "HSE06": 2.04, "HISS": 2.18, "r²SCAN": 2.08, "r²SCAN+rVV10": 2.07, "RPBE": 2.07}, {"member": "25%: a dangling bond on Si, backed by two O and one Si, with Si₀.₇₅Ge₀.₂₅", "note": "In HSE06 and r²SCAN the program warned that an end may lie above its minimum, which would make the barrier from it too low. In HSE06 the path passes a well of at least 0.62 eV, so it is more than one step, and only one of its tops was climbed. In HSE06 the path dips at least 0.42 eV under its start on that side of the top, so the barrier from that dip is higher. In r²SCAN the path passes a well of at least 0.39 eV, so it is more than one step, and only one of its tops was climbed.", "HSE06": 0.79, "HISS": 0.91, "r²SCAN": 0.89, "r²SCAN+rVV10": 0.89, "RPBE": 0.88}], "agreement": {"margin": 0.05, "all methods": {"on_each_member's_sign": {"agree": 2, "disagree": 0}, "on_each_pair's_order": {"agree": 1, "disagree": 0}}, "HISS against HSE06": {"on_each_member's_sign": {"agree": 2, "disagree": 0}, "on_each_pair's_order": {"agree": 1, "disagree": 0}, "mean_difference": 0.13, "mean_absolute_difference_as_percent_of_the_mean_size": 9.2, "mean_absolute_difference_in_changes_between_members_as_percent_of_their_mean_size": 1.6}, "r²SCAN against HSE06": {"on_each_member's_sign": {"agree": 2, "disagree": 0}, "on_each_pair's_order": {"agree": 1, "disagree": 0}, "mean_difference": 0.07, "mean_absolute_difference_as_percent_of_the_mean_size": 4.9, "mean_absolute_difference_in_changes_between_members_as_percent_of_their_mean_size": 4.8}, "r²SCAN+rVV10 against HSE06": {"on_each_member's_sign": {"agree": 2, "disagree": 0}, "on_each_pair's_order": {"agree": 1, "disagree": 0}, "mean_difference": 0.065, "mean_absolute_difference_as_percent_of_the_mean_size": 4.6, "mean_absolute_difference_in_changes_between_members_as_percent_of_their_mean_size": 5.6}, "RPBE against HSE06": {"on_each_member's_sign": {"agree": 2, "disagree": 0}, "on_each_pair's_order": {"agree": 1, "disagree": 0}, "mean_difference": 0.06, "mean_absolute_difference_as_percent_of_the_mean_size": 4.2, "mean_absolute_difference_in_changes_between_members_as_percent_of_their_mean_size": 4.8}}}, {"quantity": "the reaction energy, in eV", "methods_and_checks": ["Plane-wave PAW DFT, with waves that fade out about a cutoff of 510 eV and end at 561, the one k-point (¼, ¼, ¼) and 0.01 eV of Gaussian smearing. A learned potential proposed each route, and r²SCAN and HSE06 each relaxed its ends and its elastic band, unless a member's note says otherwise. The other hybrids are single points on HSE06's path, and the other functionals on r²SCAN's. Each member has its own lowest route, so the partner atoms can differ, as well as what the series changes. A route has a start and an end. Each is this route's own local minimum, with the reactants or the products side by side, and their lowest form can lie well under it. Against 10 measured activation energies of H₂'s reaction with dangling bonds and of the H's loss, with zero-point terms, HSE06 was 0.35 eV off on average (16% of their size). That missed our marks, but beat predicting no change between like cases. The others' mean misses were: HISS 0.36 eV (17%), r²SCAN 0.39 eV (18%). At the Si and Ge of a channel, its barriers counted from H₂ in the gas were on average 0.33 eV too low (21%), and its energies to free an H atom 0.48 eV too high (18%). Some of the measured barriers count from H₂ dissolved in the oxide, which could move that first error by 0.1 eV (6%) either way. Those are all in Si, SiGe, SiC or SiO₂, and no other material's, passivant's or step's energy was checked."], "members": [{"member": "0%: a dangling bond on Si, backed by two O and one Si, with Si", "note": "In HSE06 and r²SCAN the program warned that an end may lie above its minimum, which would make the barrier from it too low. In HSE06 the path passes a well of at least 0.26 eV, so it is more than one step, and only one of its tops was climbed. In HSE06 the path dips at least 0.26 eV under its start on that side of the top, so the barrier from that dip is higher. In r²SCAN the path passes a well of at least 0.27 eV, so it is more than one step, and only one of its tops was climbed. In r²SCAN the path dips at least 0.27 eV under its start on that side of the top, so the barrier from that dip is higher.", "HSE06": -1.18, "HISS": -1.21, "r²SCAN": -1.24, "r²SCAN+rVV10": -1.23, "RPBE": -1.28}, {"member": "25%: a dangling bond on Si, backed by two O and one Si, with Si₀.₇₅Ge₀.₂₅", "note": "In HSE06 and r²SCAN the program warned that an end may lie above its minimum, which would make the barrier from it too low. In HSE06 the path passes a well of at least 0.62 eV, so it is more than one step, and only one of its tops was climbed. In HSE06 the path dips at least 0.42 eV under its start on that side of the top, so the barrier from that dip is higher. In r²SCAN the path passes a well of at least 0.39 eV, so it is more than one step, and only one of its tops was climbed.", "HSE06": -0.01, "HISS": -0.01, "r²SCAN": -0.03, "r²SCAN+rVV10": -0.03, "RPBE": 0.0}], "agreement": {"margin": 0.05, "all methods": {"on_each_member's_sign": {"agree": 1, "disagree": 0, "too_close_to_tell": 1}, "on_each_pair's_order": {"agree": 1, "disagree": 0}}, "HISS against HSE06": {"on_each_member's_sign": {"agree": 1, "disagree": 0, "too_close_to_tell": 1}, "on_each_pair's_order": {"agree": 1, "disagree": 0}, "mean_difference": -0.015, "mean_absolute_difference_as_percent_of_the_mean_size": 2.5, "mean_absolute_difference_in_changes_between_members_as_percent_of_their_mean_size": 2.6}, "r²SCAN against HSE06": {"on_each_member's_sign": {"agree": 1, "disagree": 0, "too_close_to_tell": 1}, "on_each_pair's_order": {"agree": 1, "disagree": 0}, "mean_difference": -0.04, "mean_absolute_difference_as_percent_of_the_mean_size": 6.7, "mean_absolute_difference_in_changes_between_members_as_percent_of_their_mean_size": 3.4}, "r²SCAN+rVV10 against HSE06": {"on_each_member's_sign": {"agree": 1, "disagree": 0, "too_close_to_tell": 1}, "on_each_pair's_order": {"agree": 1, "disagree": 0}, "mean_difference": -0.035, "mean_absolute_difference_as_percent_of_the_mean_size": 5.9, "mean_absolute_difference_in_changes_between_members_as_percent_of_their_mean_size": 2.6}, "RPBE against HSE06": {"on_each_member's_sign": {"agree": 1, "disagree": 0, "too_close_to_tell": 1}, "on_each_pair's_order": {"agree": 1, "disagree": 0}, "mean_difference": -0.045, "mean_absolute_difference_as_percent_of_the_mean_size": 9.2, "mean_absolute_difference_in_changes_between_members_as_percent_of_their_mean_size": 9.4}}}, {"quantity": "the top's height over the separated reactants, with the site neutral, any molecule in the gas and any carrier at the band edge of the material that each member names, in eV", "methods_and_checks": ["Plane-wave PAW DFT, with waves that fade out about a cutoff of 510 eV and end at 561, the one k-point (¼, ¼, ¼) and 0.01 eV of Gaussian smearing. A learned potential proposed each route, and r²SCAN and HSE06 each relaxed its ends and its elastic band, unless a member's note says otherwise. The other hybrids are single points on HSE06's path, and the other functionals on r²SCAN's. Each member has its own lowest route, so the partner atoms can differ, as well as what the series changes. A route has a start and an end. Each is this route's own local minimum, with the reactants or the products side by side, and their lowest form can lie well under it. Against 10 measured activation energies of H₂'s reaction with dangling bonds and of the H's loss, with zero-point terms, HSE06 was 0.35 eV off on average (16% of their size). That missed our marks, but beat predicting no change between like cases. The others' mean misses were: HISS 0.36 eV (17%), r²SCAN 0.39 eV (18%). At the Si and Ge of a channel, its barriers counted from H₂ in the gas were on average 0.33 eV too low (21%), and its energies to free an H atom 0.48 eV too high (18%). Some of the measured barriers count from H₂ dissolved in the oxide, which could move that first error by 0.1 eV (6%) either way. Those are all in Si, SiGe, SiC or SiO₂, and no other material's, passivant's or step's energy was checked."], "members": [{"member": "0%: a dangling bond on Si, backed by two O and one Si, with Si", "note": "In HSE06 and r²SCAN the program warned that an end may lie above its minimum, which would make the barrier from it too low. In HSE06 the path passes a well of at least 0.26 eV, so it is more than one step, and only one of its tops was climbed. In HSE06 the path dips at least 0.26 eV under its start on that side of the top, so the barrier from that dip is higher. In r²SCAN the path passes a well of at least 0.27 eV, so it is more than one step, and only one of its tops was climbed. In r²SCAN the path dips at least 0.27 eV under its start on that side of the top, so the barrier from that dip is higher.", "HSE06": 1.93, "HISS": 1.98, "r²SCAN": 1.69, "r²SCAN+rVV10": 1.43, "RPBE": 2.5}, {"member": "25%: a dangling bond on Si, backed by two O and one Si, with Si₀.₇₅Ge₀.₂₅", "note": "In HSE06 and r²SCAN the program warned that an end may lie above its minimum, which would make the barrier from it too low. In HSE06 the path passes a well of at least 0.62 eV, so it is more than one step, and only one of its tops was climbed. In HSE06 the path dips at least 0.42 eV under its start on that side of the top, so the barrier from that dip is higher. In r²SCAN the path passes a well of at least 0.39 eV, so it is more than one step, and only one of its tops was climbed.", "HSE06": 1.27, "HISS": 1.29, "r²SCAN": 1.09, "r²SCAN+rVV10": 0.83, "RPBE": 1.93}], "agreement": {"margin": 0.05, "all methods": {"on_each_member's_sign": {"agree": 2, "disagree": 0}, "on_each_pair's_order": {"agree": 1, "disagree": 0}}, "HISS against HSE06": {"on_each_member's_sign": {"agree": 2, "disagree": 0}, "on_each_pair's_order": {"agree": 1, "disagree": 0}, "mean_difference": 0.035, "mean_absolute_difference_as_percent_of_the_mean_size": 2.2, "mean_absolute_difference_in_changes_between_members_as_percent_of_their_mean_size": 4.5}, "r²SCAN against HSE06": {"on_each_member's_sign": {"agree": 2, "disagree": 0}, "on_each_pair's_order": {"agree": 1, "disagree": 0}, "mean_difference": -0.21, "mean_absolute_difference_as_percent_of_the_mean_size": 13.1, "mean_absolute_difference_in_changes_between_members_as_percent_of_their_mean_size": 9.1}, "r²SCAN+rVV10 against HSE06": {"on_each_member's_sign": {"agree": 2, "disagree": 0}, "on_each_pair's_order": {"agree": 1, "disagree": 0}, "mean_difference": -0.47, "mean_absolute_difference_as_percent_of_the_mean_size": 29.4, "mean_absolute_difference_in_changes_between_members_as_percent_of_their_mean_size": 9.1}, "RPBE against HSE06": {"on_each_member's_sign": {"agree": 2, "disagree": 0}, "on_each_pair's_order": {"agree": 1, "disagree": 0}, "mean_difference": 0.615, "mean_absolute_difference_as_percent_of_the_mean_size": 38.4, "mean_absolute_difference_in_changes_between_members_as_percent_of_their_mean_size": 13.6}}}]}